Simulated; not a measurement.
{"formula": "Mg2AuInS4", "space_group": "I-42m", "property": "Pockels effect", "method": {"name": "r²SCAN perturbation theory for χ⁽²⁾, the Raman tensors, the Born charges and the vibrations at Γ, in a clamped cell at 0 K and at low optical frequency", "program": "The DFT code, with our own scripts for combining those by Veithen, Gonze and Ghosez's formula", "known_error": "In our tests of χ⁽²⁾, from which the electrons' part follows, on 17 crystals with gaps over 1.5 eV in r²SCAN, a main entry was typically 15% from the one measured with infrared light and at worst 3 times it, in NaNO₂, and small entries were far rougher."}, "notes": ["The electrons' response keeps r²SCAN's own gap, which is about 1.6 eV on its k-mesh, though a mesh can miss the band edges. The electrons' part of r doesn't rest on the vibrations, and is given for its own best directions.", "The values leave out spin–orbit coupling.", "The remaining notes are on the crystal's structure and ground state.", "The gap in r²SCAN is typically 20 to 30% too narrow, by our tests.", "With spin–orbit coupling a gap in r²SCAN is usually too narrow, so it needn't be nearer the real one than the gap without."], "structure": {"cell": {"a": 5.773, "c": 11.212}, "sites": [["Mg", "4d", 0, 0.5, 0.25], ["Au", "2a", 0, 0, 0], ["In", "2b", 0, 0, 0.5], ["S", "8i", 0.2454, 0.2454, 0.3708]], "relaxed_in": "r²SCAN", "starting_structure": "a calculated one from the Alexandria database"}, "values": {"largest_r_pm_per_V": null, "largest_n3r_pm_per_V": null, "largest_n3r_over_the_permittivity_along_the_field_pm_per_V": null, "largest_electrons_part_pm_per_V": 0.17, "refractive_indices_for_light_polarised": {"across c": 2.394, "along c": 2.288}}, "ground_state": {"method": "r²SCAN", "program": "dft", "energy_above_hull_meV_per_atom": 90, "magnetic_order": "none"}, "notes_on_the_results": {"notes": ["No r is given. A polar vibration, at 19i cm⁻¹, is too near zero to tell whether the crystal would distort, since for such a vibration a real frequency under 20 cm⁻¹ can't be told from an imaginary one. That vibration's kinetic energy is 53% Au, 23% S and 15% Mg."]}, "run_times": {"this_property": ["r²SCAN DFPT Raman tensors and χ⁽²⁾ with their ground state (8 atoms, 4×4×4 k-mesh, 9×9×9 k-mesh for the density and further k-points of its own for the field's response): 4.7 min on 16 vCPUs (Intel Xeon).", "r²SCAN DFPT Γ-point phonons, permittivity and Born charges with their ground state (8 atoms, 75 k-points, 7×7×7 k-mesh for the density and further k-points of its own for the field's response): 48 s on 16 vCPUs (Intel Xeon).", "r²SCAN DFPT Γ-point phonons with their ground state (8 atoms, 392 k-points): 88 s on 16 vCPUs (Intel Xeon).", "Together these used 1.8 vCPU-hours."]}}